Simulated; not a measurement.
{"formula": "Sr2Pt2Al", "space_group": "Immm", "property": "orbital make-up of the electronic states", "method": {"name": "r²SCAN, with Löwdin's projections of the states", "program": "our DFT code", "known_error": "In our tests on 61 crystals, our DFT code and VASP agreed within 0.05 eV on a centre and 1 point on a share nine times in ten, but another choice of orbitals often changes a share by 10 to 60% of itself, and typically moves a centre by 0.1 eV, or by 0.3 for an early metal's d and 0.7 for a metal's p."}, "notes": ["Our DFT code projects the states on free atoms' orbitals, made orthogonal by Löwdin's method, and our own script averages over energy, so counts and shares are approximate.", "A shell's centre is the mean energy of the middle 80% of its filled states, over all its element's atoms, and its marks are the means around their 10% and 90% points. Its count includes its share of the bonds, so a formally empty shell has one too.", "Energies are from the Fermi level, and states are counted down to −12 eV, or −17 for Al 3p. A shell may have gaps between its marks, so its centre is a mean and needn't be a level. Weight in a distant band can pull a mark far out, and the centre too.", "Densities of states are of both spins, and are converged to about 5%, except beside narrow peaks and in dips. Those at the Fermi level are averaged over about 0.1 eV, so beside a steep edge they take in its tail.", "The rest of the states lies in shells that aren't named, such as most elements' outer s, or in no orbital, as between the atoms. Most metals' empty p shells aren't projected on, so their neighbours' counts and shares take in part of that weight.", "The empty d shell of Sr is projected on for the shares, and not for the counts.", "The d shell of Sr is wide enough to take in part of the neighbours' states, so its weight at the Fermi level can be too high.", "These states are calculated without spin–orbit coupling, which would split Pt 5d."], "caution": "The crystal's structure or ground state is in some doubt; see the notes after the results.", "values": {"filled_shells": {"Pt 5d": {"electrons_per_atom": 9.3, "centre_eV": -3.31, "lower_mark_eV": -4.5, "upper_mark_eV": -2.1}, "Al 3p": {"electrons_per_atom": 2.5, "centre_eV": -2.86, "lower_mark_eV": -5.3, "upper_mark_eV": -0.3}}, "states_at_the_fermi_level_per_eV_per_atom": 0.38, "mean_states_per_eV_per_atom_in_ranges_from_the_fermi_level": {"−1.5 to 0 eV": 0.38, "−0.3 to 0 eV": 0.37, "0 to 0.3 eV": 0.4, "0 to 1.5 eV": 0.57}, "shares_at_the_fermi_level_percent": {"Sr 4d": 32, "Al 3p": 31, "Pt 5d": 17, "the rest": 20}, "states_at_the_fermi_level_per_eV_per_atom_of_its_element": {"Sr 4d": 0.3, "Pt 5d": 0.16, "Al 3p": 0.59}}, "structure": {"cell": {"a": 4.212, "b": 5.85, "c": 9.698}, "sites": [["Sr", "4i", 0, 0, 0.3072], ["Pt", "4g", 0, 0.2444, 0], ["Al", "2b", 0, 0.5, 0.5]], "relaxed_in": "r²SCAN", "starting_structure": "a calculated one from the Alexandria database"}, "ground_state": {"method": "r²SCAN", "program": "our DFT code", "energy_above_hull_meV_per_atom": 28, "magnetic_order": "none"}, "notes_on_the_results": {"notes": ["Within 1.5 eV of the Fermi level the density of states, per eV and atom and averaged over about 0.1 eV, is highest (0.78) at +1.40 eV. Within 1.5 eV of the Fermi level it is lowest (0.32) at −1.35 eV.", "The remaining notes are on the crystal's structure and ground state.", "The crystal lies 28 meV per atom above another structure of this formula, one built by analogy with a form of Sr₂Pt₂In, in space group C2/c."]}, "run_times": {"this_property": ["Our DFT code, r²SCAN single point with density of states, 2 runs (5 atoms, 9×9×9 k-mesh, 17×17×17 k-mesh for the density of states): 15 to 19 s each on 16 vCPUs (AMD EPYC).", "Of these, the runs added for the analysis of the shells (methods run: r²SCAN) used 4.0 vCPU-minutes.", "Of these, the runs added for the analysis of the Fermi level (methods run: r²SCAN) used 5.1 vCPU-minutes.", "A calculation may also rest on runs that weren't added for it."]}}